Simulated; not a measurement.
{"formula": "Na3Sc2AlSe6", "space_group": "C2/m", "property": "Bader charges", "method": {"name": "r²SCAN, with Bader's analysis of the density", "program": "our DFT code", "known_error": "In our tests on over 100 crystals, our DFT code's and VASP's mean charges of an element differed by 0.01 e in the median, and by about 0.3 e at most, in perchlorates, where our DFT code's match a calculation with all the electrons."}, "notes": ["A Bader charge is not an oxidation state: in a salt it's usually smaller, and in an alloy it also counts how the atoms share the space.", "Our own script averages the atoms' charges, and gives any maximum of the density on a bond between two like atoms of a non-metal or metalloid to those atoms.", "The remaining notes are on the crystal's structure and ground state.", "The gap in r²SCAN is typically 20 to 30% too narrow, by our tests."], "values": {"mean_charges_e": {"Na": 0.86, "Sc": 1.82, "Al": 2.22, "Se": -1.41}, "mean_basin_volumes_Å3": {"Na": 9.5, "Sc": 10.8, "Al": 5.9, "Se": 35.5}}, "structure": {"cell": {"a": 6.718, "b": 11.64, "c": 7.227, "beta": 108.09}, "sites": [["Na", "2a", 0, 0, 0], ["Na", "4g", 0, 0.3306, 0], ["Sc", "4h", 0, 0.1663, 0.5], ["Al", "2d", 0, 0.5, 0.5], ["Se", "4i", 0.2521, 0, 0.7138], ["Se", "8j", 0.2314, 0.3399, 0.7143]], "relaxed_in": "r²SCAN", "starting_structure": "a calculated one from the Alexandria database"}, "ground_state": {"method": "r²SCAN", "program": "our DFT code", "energy_above_hull_meV_per_atom": 36, "magnetic_order": "none"}, "run_times": {"this_property": ["Our DFT code, r²SCAN single point with Bader charges (12 atoms, 180 k-points): 45 s on 4 vCPUs (Intel Xeon)."]}}